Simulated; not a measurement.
{"material": "amorphous SiO₂/largely crystalline HfO₂ with an oxide layer of 75% Ca and 25% Zr", "family": "dipole layers between amorphous silica and largely crystalline hafnia", "design": {"dopant": "Ca", "codopant": "Zr", "share": 25}, "added_cations_1e14_per_cm2": {"Ca": 5.44, "Zr": 1.81}, "method": "Learned potentials made this structure. NEP89 quenched the two films, and PET-MAD relaxed them, and then, with every mass set to 25 u, melted the middle of the stack at 5000 K, held it at 3200 K for 4.5 ps, cooled it to 1400 K in 9 ps and then to 100 K, and relaxed it. r²SCAN at 500 eV (PAW, Γ point, dipole correction) then relaxed it for up to 12 steps, towards 0.12 eV/Å. Atoms tagged 0 stayed where the potentials put them, and those tagged 2 moved as one body. The undoped stacks' and crystalline oxides' values were calculated beforehand in the DFT code, with the same PAW files. A threshold shift is the vacuum step of a blank, which is the same stack with a layer of HfO₂, less this stack's.", "check_against_measurements": "This method missed its check: for six elements, differences between mean shifts were 0.32 V off, where 0.25 was allowed and predicting no change gives 0.44. That supports a large change's direction, and not its size. The other quantities are unchecked. No measured shift was compared for Ca. No measured shift was compared for Zr.", "limits": "There is no silicon channel, gate metal or fixed charge, and the layer was put at the interface by hand. The potentials have no explicit long-range electrostatics. PET-MAD's energies favour large dipoles more than r²SCAN's do, so it probably exaggerates differences between layers. The slab's free faces can set its gap. The melt's height is fixed by an assumed volume for each oxide, which the added thickness mostly repeats.", "note": "This is one small glass. Its step scatters from glass to glass by 0.6 to 1.2 V, depending on the layer, so only the mean of many is a prediction. A state's shares are as the DFT code divides it among the atoms, and another division would give other shares.", "zero_of_the_shifts": "The blank only adds HfO₂ to HfO₂, which should shift nothing, yet its vacuum step lies 0.26 ± 0.05 V from that of the stack with no layer, for an unknown cause. So the zero of these shifts is unsure by about that much, and those from the blank were mostly more negative than the measured ones.", "threshold_shift_of_all_cells_V": {"mean": -0.646, "standard_error": 0.07, "cells": 127, "mean_from_the_stack_with_no_layer": -0.382}, "r2SCAN": {"vacuum_step_hafnia_less_silica_eV": -0.685, "slab_gap_eV": 4.412, "highest_filled_state_shares": {"Si": 0.0, "O": 0.95, "Hf": 0.04, "Ca": 0.0, "Zr": 0.0}, "lowest_empty_state_shares": {"Si": 0.02, "O": 0.39, "Hf": 0.11, "Ca": 0.03, "Zr": 0.45}, "threshold_shift_V": -1.147, "largest_force_left_eV_per_angstrom": 0.106, "dopants": {"Ca": {"effective_coordination_number": 5.04, "oxygen_bond_angstrom": 2.331, "share_of_its_oxygens_on_Si": 0.61, "share_of_its_oxygens_on_Hf": 0.43}, "Zr": {"effective_coordination_number": 5.34, "oxygen_bond_angstrom": 2.076, "share_of_its_oxygens_on_Si": 0.42, "share_of_its_oxygens_on_Hf": 0.58}}, "Si_O_Si_bridges": 42, "oxygens_on_one_Si": 12, "O_O_bonds": 0}, "structure_from_the_learned_potentials": {"cell_angstrom": [10.5, 10.5, 29.0], "elements": "Si O O O O Si O Si O O O O O O O O Si O O O O Si Si O Si Si Si Si O O O O O O O O O Si O O O Si Si O O O Si O Si Si Si Si O O Si O O O O O O O Si Si O O Si Si O Si O O Hf O O O Hf O O Hf O Hf Hf Hf O O O Hf Hf Hf O O O O O O O O O O O Hf O Hf Hf O O O Hf Hf O Hf O Hf O O O O O Hf Hf O O O O O Hf O O O O Hf Hf O Hf O O O O O O O Hf Hf Ca Ca Zr Ca O O O O O O Ca O Ca O Ca Zr O O", "tags": "111110011001101000000000011101110111111111001001100110110110101100000001212111111121211212121212122122221121111111212222212221112212211122221222111111111111111111", "positions_angstrom": [[2.57, 9.661, 11.164], [6.279, 3.937, 11.633], [7.107, 2.297, 16.096], [2.477, 8.007, 11.071], [3.978, 10.249, 10.558], [8.188, 0.898, 6.93], [1.486, 5.811, 5.281], [2.847, 9.504, 14.387], [0.212, 6.829, 11.871], [5.612, 6.841, 7.278], [10.018, 4.666, 8.54], [8.2, 3.487, 9.887], [8.673, 7.448, 13.464], [2.063, 1.444, 7.901], [8.826, 9.121, 10.438], [3.98, 1.221, 5.952], [5.26, 0.381, 6.523], [0.76, 6.857, 7.596], [5.217, 0.581, 8.124], [10.128, 4.132, 6.034], [8.543, 2.496, 7.257], [6.962, 6.324, 8.076], [1.515, 7.2, 6.19], [6.756, 0.891, 6.118], [4.861, 9.972, 9.232], [1.704, 6.519, 11.303], [9.17, 2.272, 10.341], [8.143, 2.692, 14.943], [9.312, 0.175, 5.956], [1.006, 2.082, 13.658], [8.411, 5.512, 11.692], [2.618, 5.678, 12.305], [3.102, 7.544, 6.404], [10.108, 0.181, 12.276], [7.334, 3.829, 14.052], [3.401, 7.947, 14.462], [6.269, 9.411, 9.833], [9.492, 6.205, 12.73], [1.5, 10.41, 10.182], [10.277, 1.682, 9.284], [6.691, 5.59, 9.544], [5.86, 3.974, 13.234], [1.259, 4.335, 5.994], [4.125, 8.691, 8.539], [1.562, 5.78, 9.861], [7.865, 5.227, 7.211], [2.407, 1.551, 6.271], [7.635, 9.756, 12.695], [7.868, 8.839, 14.011], [0.943, 5.465, 8.418], [9.067, 4.085, 7.289], [7.751, 9.153, 9.218], [5.453, 5.507, 13.536], [0.387, 9.993, 7.82], [8.689, 10.258, 11.594], [9.525, 3.129, 15.701], [1.448, 0.438, 5.575], [8.157, 1.096, 10.832], [4.758, 2.961, 13.804], [7.754, 7.709, 8.509], [9.987, 2.772, 11.651], [8.077, 10.421, 8.275], [7.408, 4.662, 10.708], [10.173, 1.723, 12.887], [0.643, 8.482, 5.638], [5.111, 9.277, 6.199], [0.287, 9.986, 6.197], [4.492, 8.036, 7.082], [2.027, 2.975, 5.537], [0.948, 0.635, 8.821], [1.867, 4.512, 7.498], [8.807, 4.434, 17.988], [8.41, 9.774, 22.18], [1.34, 6.222, 16.203], [4.529, 9.767, 23.667], [5.968, 2.81, 19.874], [10.102, 1.039, 19.59], [8.734, 1.002, 18.09], [8.683, 2.782, 20.017], [2.099, 6.265, 18.106], [0.86, 4.406, 17.878], [4.72, 8.035, 19.599], [0.575, 1.012, 23.277], [2.118, 9.8, 18.408], [7.294, 1.025, 21.897], [8.692, 6.216, 19.971], [5.95, 9.221, 17.244], [5.826, 1.02, 23.291], [7.504, 6.155, 18.055], [3.167, 6.258, 22.186], [3.383, 9.727, 20.017], [1.72, 9.76, 23.705], [3.443, 6.358, 20.019], [4.529, 6.262, 23.668], [2.423, 2.7, 16.145], [1.721, 6.257, 23.705], [3.497, 0.981, 18.067], [6.974, 6.274, 23.719], [1.724, 2.759, 23.704], [0.697, 6.273, 19.584], [4.579, 4.517, 21.703], [0.577, 8.01, 23.282], [4.575, 1.015, 21.705], [0.576, 4.51, 23.281], [2.249, 2.778, 18.169], [6.163, 1.124, 18.096], [4.532, 2.769, 23.66], [6.281, 4.424, 18.035], [7.392, 2.736, 18.317], [9.966, 8.029, 19.566], [9.988, 5.319, 13.987], [4.823, 1.077, 19.618], [3.412, 4.609, 18.1], [10.083, 4.475, 19.592], [9.822, 1.024, 21.694], [3.464, 2.781, 19.971], [9.826, 8.019, 21.698], [4.579, 8.01, 21.708], [9.779, 9.774, 23.652], [5.826, 4.52, 23.293], [8.412, 6.273, 22.186], [0.851, 8.211, 17.948], [7.297, 8.022, 21.9], [6.975, 2.771, 23.713], [6.972, 9.771, 23.71], [8.704, 9.804, 20.084], [4.85, 4.578, 19.536], [0.971, 0.944, 17.934], [2.048, 1.01, 21.889], [9.78, 6.268, 23.659], [5.974, 6.487, 19.458], [8.41, 2.774, 22.182], [3.165, 9.761, 22.188], [0.714, 9.787, 19.866], [7.408, 9.93, 18.406], [8.421, 8.119, 18.2], [9.824, 4.522, 21.697], [2.052, 8.009, 21.896], [7.297, 4.527, 21.902], [2.048, 4.51, 21.891], [0.741, 2.75, 19.727], [9.782, 2.77, 23.654], [5.828, 8.017, 23.295], [3.165, 2.762, 22.183], [2.574, 3.711, 13.902], [7.23, 6.058, 14.768], [5.012, 8.206, 15.945], [10.438, 8.144, 15.812], [8.822, 1.682, 13.847], [8.852, 6.335, 16.348], [5.952, 9.711, 19.834], [6.085, 6.633, 16.592], [6.374, 8.243, 14.364], [1.492, 9.722, 15.244], [0.549, 1.261, 15.707], [2.635, 9.923, 12.772], [4.75, 1.676, 15.932], [4.108, 10.201, 15.159], [4.342, 7.116, 12.628], [10.23, 4.964, 16.148], [8.71, 9.43, 15.208], [3.498, 8.007, 17.853]]}, "structure_after_r2SCAN": {"cell_angstrom": [10.5, 10.5, 29.0], "elements": "Si O O O O Si O Si O O O O O O O O Si O O O O Si Si O Si Si Si Si O O O O O O O O O Si O O O Si Si O O O Si O Si Si Si Si O O Si O O O O O O O Si Si O O Si Si O Si O O Hf O O O Hf O O Hf O Hf Hf Hf O O O Hf Hf Hf O O O O O O O O O O O Hf O Hf Hf O O O Hf Hf O Hf O Hf O O O O O Hf Hf O O O O O Hf O O O O Hf Hf O Hf O O O O O O O Hf Hf Ca Ca Zr Ca O O O O O O Ca O Ca O Ca Zr O O", "tags": "111110011001101000000000011101110111111111001001100110110110101100000001212111111121211212121212122122221121111111212222212221112212211122221222111111111111111111", "positions_angstrom": [[2.562, 9.734, 11.155], [6.248, 3.914, 11.472], [7.147, 2.671, 15.914], [2.459, 8.088, 11.052], [3.974, 10.29, 10.542], [8.188, 0.898, 6.93], [1.486, 5.811, 5.281], [2.787, 9.728, 14.376], [0.109, 7.01, 11.683], [5.612, 6.841, 7.278], [10.018, 4.666, 8.54], [8.171, 3.553, 9.739], [8.442, 7.663, 13.148], [2.063, 1.444, 7.901], [8.807, 9.179, 10.431], [3.98, 1.221, 5.952], [5.26, 0.381, 6.523], [0.76, 6.857, 7.596], [5.217, 0.581, 8.124], [10.128, 4.132, 6.034], [8.543, 2.496, 7.257], [6.962, 6.324, 8.076], [1.515, 7.2, 6.19], [6.756, 0.891, 6.118], [4.861, 9.972, 9.232], [1.631, 6.631, 11.26], [9.149, 2.351, 10.214], [8.221, 2.958, 14.766], [9.312, 0.175, 5.956], [1.085, 2.216, 13.404], [8.332, 5.624, 11.507], [2.486, 5.816, 12.329], [3.102, 7.544, 6.404], [10.049, 0.292, 12.186], [7.372, 3.985, 13.791], [3.295, 8.163, 14.501], [6.26, 9.398, 9.824], [9.35, 6.43, 12.517], [1.484, 10.467, 10.19], [10.279, 1.711, 9.216], [6.587, 5.6, 9.482], [5.855, 4.013, 13.058], [1.259, 4.335, 5.994], [4.125, 8.691, 8.539], [1.571, 5.813, 9.85], [7.865, 5.227, 7.211], [2.407, 1.551, 6.271], [7.469, 10.02, 12.545], [7.57, 8.975, 13.77], [0.943, 5.465, 8.418], [9.067, 4.085, 7.289], [7.74, 9.153, 9.211], [5.341, 5.516, 13.342], [0.387, 9.993, 7.82], [8.625, 10.389, 11.503], [9.581, 3.469, 15.498], [1.448, 0.438, 5.575], [8.121, 1.197, 10.692], [4.801, 2.968, 13.64], [7.754, 7.709, 8.509], [9.931, 2.885, 11.526], [8.077, 10.421, 8.275], [7.36, 4.686, 10.59], [10.198, 1.842, 12.747], [0.643, 8.482, 5.638], [5.111, 9.277, 6.199], [0.287, 9.986, 6.197], [4.492, 8.036, 7.082], [2.027, 2.975, 5.537], [0.948, 0.635, 8.821], [1.867, 4.512, 7.498], [8.813, 4.845, 17.72], [8.413, 10.23, 21.897], [1.168, 6.71, 15.993], [4.532, 10.223, 23.384], [5.964, 3.203, 19.563], [10.112, 1.48, 19.324], [8.731, 1.381, 17.838], [8.688, 3.211, 19.734], [2.064, 6.693, 17.854], [0.87, 4.818, 17.622], [4.771, 8.517, 19.267], [0.578, 1.469, 22.994], [2.103, 10.232, 18.119], [7.298, 1.481, 21.614], [8.682, 6.656, 19.681], [5.789, 9.273, 17.475], [5.829, 1.476, 23.008], [7.513, 6.555, 17.821], [3.17, 6.714, 21.903], [3.402, 10.159, 19.696], [1.723, 10.216, 23.422], [3.454, 6.813, 19.72], [4.532, 6.718, 23.385], [2.426, 3.118, 15.89], [1.724, 6.714, 23.422], [3.503, 1.42, 17.781], [6.977, 6.73, 23.436], [1.727, 3.215, 23.421], [0.69, 6.686, 19.35], [4.582, 4.974, 21.42], [0.58, 8.467, 22.999], [4.578, 1.471, 21.422], [0.579, 4.967, 22.998], [2.259, 3.232, 17.938], [6.157, 1.446, 17.797], [4.535, 3.226, 23.377], [6.304, 4.838, 17.784], [7.391, 3.126, 18.056], [9.993, 8.464, 19.321], [9.826, 5.594, 13.8], [4.823, 1.489, 19.349], [3.423, 5.054, 17.81], [10.09, 4.895, 19.326], [9.825, 1.481, 21.41], [3.468, 3.232, 19.691], [9.829, 8.475, 21.415], [4.582, 8.466, 21.425], [9.782, 10.23, 23.368], [5.829, 4.976, 23.01], [8.415, 6.73, 21.903], [0.845, 8.631, 17.752], [7.3, 8.478, 21.618], [6.978, 3.228, 23.43], [6.975, 10.228, 23.427], [8.719, 10.23, 19.814], [4.845, 5.038, 19.255], [0.981, 1.406, 17.705], [2.051, 1.466, 21.606], [9.783, 6.724, 23.376], [5.975, 6.905, 19.204], [8.413, 3.231, 21.899], [3.168, 10.217, 21.905], [0.732, 10.242, 19.604], [7.392, 10.309, 18.242], [8.506, 8.562, 17.895], [9.827, 4.978, 21.414], [2.056, 8.465, 21.613], [7.3, 4.983, 21.619], [2.052, 4.966, 21.608], [0.753, 3.192, 19.49], [9.786, 3.226, 23.37], [5.831, 8.474, 23.012], [3.168, 3.218, 21.9], [2.658, 3.865, 13.678], [7.097, 6.215, 14.549], [4.93, 8.48, 15.86], [10.159, 8.605, 15.786], [8.919, 1.833, 13.802], [8.736, 6.706, 16.067], [6.005, 10.217, 19.741], [6.028, 6.936, 16.337], [6.077, 8.335, 14.012], [1.464, 10.067, 15.248], [0.632, 1.712, 15.526], [2.583, 10.042, 12.748], [4.782, 1.955, 15.762], [4.097, 10.434, 15.072], [4.245, 7.259, 12.67], [10.174, 5.379, 15.902], [8.253, 9.537, 15.075], [3.424, 8.374, 17.544]]}, "run_times": ["melt and quench of 2 cells with the learned potential PET-MAD, 64 runs (162 atoms): 1,955 to 5,903 s each on 4 vCPUs (AMD EPYC, Intel Xeon).", "r²SCAN relaxation, 127 runs (162 atoms): 81 to 926 s each on 16 vCPUs (AMD EPYC, Intel Xeon).", "HSE06 single point, 4 runs (162 atoms): 489 to 983 s each on 16 vCPUs (AMD EPYC, Intel Xeon)."]}